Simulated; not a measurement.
{"formula": "Fe7Zn", "space_group": "I4/mmm", "property": "electric field gradients and quadrupole couplings", "method": {"name": "r²SCAN", "program": "dft", "known_error": "In our tests on 74 crystals, none a known magnet or with a U, 83 quadrupole couplings lay typically 10% from the measured ones, but small ones can be far off, and in four salts with nearly degenerate d orbitals Fe's Mössbauer splittings were mostly 1.6 to 3 times too large."}, "notes": ["The gradients are for atoms at rest. Vzz is the tensor's principal value of largest size. A coupling is the size of eQVzz/h, for the isotope's tabulated quadrupole moment Q (Stone, IAEA, INDC(NDS)-0833, 2021). A site's number counts its element's sites in the structure's order.", "The gradients are those of the magnetic state, whose order, uneven filling of the orbitals or slight distortion can give a site a gradient or an asymmetry that the structure's symmetry forbids. Where it makes a site's atoms differ, the largest is given. An NQR line leaves out the hyperfine field of that order, which would split it.", "The remaining notes are on the crystal's structure and ground state.", "r²SCAN puts the magnetic metals Cr, Fe and Co too low in energy beside many of their compounds, so one that has been made can seem unstable, most of all where that element is among its competing phases.", "r²SCAN can give a metal moments that are too large, or that the real one lacks, and can choose the wrong order."], "caution": "Some of these results are doubtful; see the notes after them.", "values": {"sites": {"Fe1": {"Vzz_1e21_V_per_m2": -2.66, "asymmetry": 0.0}, "Fe2": {"Vzz_1e21_V_per_m2": 0.86, "asymmetry": 0.0}, "Fe3": {"Vzz_1e21_V_per_m2": -2.39, "asymmetry": 0.91}, "Zn": {"Vzz_1e21_V_per_m2": 1.03, "asymmetry": 0.0, "Vzz_axis": "along c", "isotope": "67Zn", "quadrupole_coupling_size_MHz": 3.05, "highest_NQR_line_MHz": 0.914}}}, "structure": {"cell": {"a": 4.057, "c": 11.558}, "sites": [["Fe", "2a", 0, 0, 0], ["Fe", "4e", 0, 0, 0.2491], ["Fe", "8g", 0, 0.5, 0.1269], ["Zn", "2b", 0, 0, 0.5]], "relaxed_in": "r²SCAN", "starting_structure": "a calculated one from the Alexandria database"}, "ground_state": {"method": "r²SCAN", "program": "dft", "energy_above_hull_meV_per_atom": 18, "magnetic_order": "ferromagnetic"}, "notes_on_the_results": {"notes": ["At Fe1, Fe2 and Fe3, a coarser mesh of k-points may change the gradient by up to a quarter, or by 0.04 × 10²¹ V/m² where it is small.", "Where the asymmetry is near 1, Vzz's sign and axis say little."]}, "run_times": {"this_property": ["r²SCAN single point with electric field gradients, 2 runs (8 atoms, spin-polarised): 37 s (1,944 k-points) and 57 s (4,000 k-points) on 16 vCPUs (AMD EPYC)."]}}